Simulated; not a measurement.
{"material": "amorphous SiO₂/largely crystalline HfO₂ with an oxide layer of 75% Gd and 25% Li", "family": "dipole layers between amorphous silica and largely crystalline hafnia", "design": {"dopant": "Gd", "codopant": "Li", "share": 25}, "added_cations_1e14_per_cm2": {"Gd": 5.44, "Li": 1.81}, "method": "Learned potentials made this structure. NEP89 quenched the two films, and PET-MAD relaxed them, and then, with every mass set to 25 u, melted the middle of the stack at 5000 K, held it at 3200 K for 4.5 ps, cooled it to 1400 K in 9 ps and then to 100 K, and relaxed it. r²SCAN in VASP at 420 eV (PAW, Γ point, dipole correction) then relaxed it for up to 12 steps, towards 0.12 eV/Å. Atoms tagged 0 stayed where the potentials put them, and those tagged 2 moved as one body. A threshold shift is the vacuum step of a blank, which is the same stack with a layer of HfO₂, less this stack's. The learned potential is poor for open 4f shells, so it melted Y in place of Gd, and only the DFT relaxation tells the two apart. There Gd is trivalent, with its 4f electrons held in the core, so their levels are left out of the gap. Our DFT code has no PAW file of Eu, Gd or Yb with 4f in the core, so VASP calculated these cells. The undoped ones are our DFT code's.", "check_against_measurements": "This method missed its check: for six elements, differences between mean shifts were 0.32 V off, where 0.25 was allowed and predicting no change gives 0.44. That supports a large change's direction, and not its size. The other quantities are unchecked. Measured with Gd alone, in other stacks: about −0.35 V from a cap of unknown dose, though +0.11 V without the gate's silicon overlayer (Caraveo-Frescas et al., Applied Physics Letters, 2012). No measured shift was compared for Li.", "limits": "There is no silicon channel, gate metal or fixed charge, and the layer was put at the interface by hand. The potentials have no explicit long-range electrostatics. PET-MAD's energies favour large dipoles more than r²SCAN's do, so it probably exaggerates differences between layers. The slab's free faces can set its gap. The melt's height is fixed by an assumed volume for each oxide, which the added thickness mostly repeats.", "note": "This is one small glass. Its step scatters from glass to glass by 0.6 to 1.2 V, depending on the layer, so only the mean of many is a prediction. A state's shares are of its weight inside VASP's PAW spheres, and another division would give other shares.", "zero_of_the_shifts": "The blank only adds HfO₂ to HfO₂, which should shift nothing, yet its vacuum step lies 0.26 ± 0.05 V from that of the stack with no layer, for an unknown cause. So the zero of these shifts is unsure by about that much, and those from the blank were mostly more negative than the measured ones.", "threshold_shift_of_all_cells_V": {"mean": -0.629, "standard_error": 0.085, "cells": 126, "mean_from_the_stack_with_no_layer": -0.366}, "r2SCAN": {"vacuum_step_hafnia_less_silica_eV": -1.327, "slab_gap_eV": 3.897, "highest_filled_state_shares": {"O": 0.95, "Si": 0.02, "Hf": 0.0, "Gd": 0.01, "Li": 0.03}, "lowest_empty_state_shares": {"O": 0.14, "Si": 0.0, "Hf": 0.86, "Gd": 0.0, "Li": 0.0}, "threshold_shift_V": -0.534, "largest_force_left_eV_per_angstrom": 0.188, "dopants": {"Gd": {"effective_coordination_number": 5.21, "oxygen_bond_angstrom": 2.275, "share_of_its_oxygens_on_Si": 0.26, "share_of_its_oxygens_on_Hf": 0.67}, "Li": {"effective_coordination_number": 2.25, "oxygen_bond_angstrom": 1.955, "share_of_its_oxygens_on_Si": 1.0, "share_of_its_oxygens_on_Hf": 0.0}}, "Si_O_Si_bridges": 43, "oxygens_on_one_Si": 10, "O_O_bonds": 0}, "structure_from_the_learned_potentials": {"cell_angstrom": [10.5, 10.5, 29.0], "elements": "O O O O Si O Si O O O O O Si O O Si Si Si O Si Si O O O Si O Si O O Si O O O Si O O O O O Si Si O O Si O O O O O Si Si O O O O O O Si Si O Si O O O Si Si O O Si O O Si O Hf Hf O O O O O O O O O O O O Hf O O Hf Hf O O O Hf Hf O O Hf O Hf Hf O Hf Hf Hf Hf O O Hf O Hf O O O O O O O O O O Hf O O O O Hf Hf Hf Hf O O O O Hf O Hf O O Hf O O Gd O O Gd O O O O Gd O O Li Gd Gd Li O O Gd", "tags": "010011110010000101000110111100010010000011101100100010111111000110101101212112222211122112221222111211121121112222121111211121222112122222212111111111111111111111", "positions_angstrom": [[7.958, 3.794, 7.688], [6.204, 8.483, 10.037], [5.118, 6.359, 5.388], [9.864, 5.05, 6.137], [2.841, 9.799, 9.579], [0.688, 2.934, 9.741], [2.049, 5.617, 15.73], [5.982, 10.378, 11.779], [9.252, 0.925, 7.839], [0.346, 1.408, 5.706], [2.988, 4.29, 15.587], [6.62, 9.999, 7.701], [1.799, 3.466, 8.65], [5.679, 4.941, 7.476], [5.818, 0.955, 5.528], [0.592, 7.324, 11.846], [1.825, 1.175, 6.383], [6.086, 8.747, 11.648], [1.164, 7.209, 6.594], [4.845, 2.131, 6.079], [5.746, 4.946, 5.844], [6.378, 3.449, 9.732], [6.988, 2.265, 11.989], [1.703, 10.051, 6.389], [0.894, 1.525, 10.559], [3.136, 9.369, 13.673], [8.732, 5.857, 11.88], [8.36, 6.105, 13.402], [5.318, 7.782, 7.717], [0.31, 5.913, 7.168], [3.46, 8.271, 6.042], [2.618, 7.089, 15.462], [8.858, 8.914, 8.868], [5.643, 9.071, 8.65], [2.904, 9.085, 10.98], [2.117, 8.838, 8.468], [7.311, 4.863, 5.379], [4.976, 3.59, 5.327], [1.847, 2.175, 7.671], [2.095, 8.552, 6.869], [9.5, 7.52, 9.462], [10.135, 8.401, 12.607], [7.73, 0.638, 9.949], [9.296, 1.217, 6.209], [5.564, 4.607, 11.856], [3.22, 3.678, 9.337], [4.357, 10.012, 8.968], [9.771, 6.56, 8.194], [8.51, 6.812, 10.56], [6.4, 3.652, 8.16], [5.002, 7.804, 6.117], [8.697, 2.614, 5.633], [0.415, 7.699, 10.267], [8.28, 0.032, 5.66], [10.325, 0.357, 10.113], [8.59, 0.192, 12.357], [0.652, 5.175, 14.969], [9.038, 0.048, 9.174], [7.325, 0.774, 11.519], [2.106, 7.224, 12.394], [6.719, 10.214, 6.064], [3.318, 1.574, 5.806], [5.481, 2.404, 7.589], [0.828, 1.96, 12.097], [8.764, 9.198, 12.995], [8.514, 4.124, 6.191], [2.31, 0.808, 9.937], [6.064, 8.851, 5.44], [6.746, 3.751, 11.328], [7.452, 8.39, 12.434], [1.253, 4.799, 7.901], [3.254, 8.43, 12.417], [6.237, 2.401, 21.849], [8.835, 9.629, 19.598], [7.701, 2.399, 23.242], [1.824, 9.085, 17.63], [10.152, 4.089, 20.06], [0.984, 5.902, 21.852], [0.984, 9.406, 21.849], [0.986, 2.404, 21.859], [8.959, 9.414, 21.651], [3.748, 7.655, 23.608], [7.303, 2.297, 17.931], [1.707, 5.779, 17.421], [9.812, 5.538, 17.961], [6.554, 4.147, 23.671], [3.711, 9.416, 21.653], [3.585, 2.452, 16.103], [4.571, 5.983, 17.916], [3.746, 4.153, 23.619], [5.124, 7.65, 22.142], [7.706, 5.898, 23.241], [7.174, 9.127, 18.512], [1.309, 7.654, 23.661], [8.962, 2.402, 21.66], [5.118, 0.652, 22.141], [6.186, 0.614, 18.288], [9.736, 7.561, 16.394], [4.551, 9.364, 17.774], [10.368, 0.654, 22.144], [4.844, 0.647, 19.954], [5.804, 7.616, 17.984], [3.306, 9.296, 19.452], [6.559, 7.649, 23.667], [3.443, 5.916, 19.57], [8.21, 9.07, 16.374], [7.706, 9.403, 23.238], [3.468, 2.396, 19.532], [10.113, 0.686, 19.995], [2.359, 0.598, 19.47], [2.456, 5.902, 23.238], [6.233, 9.401, 21.852], [2.455, 2.403, 23.246], [8.994, 4.153, 23.615], [4.706, 2.256, 17.875], [1.302, 0.651, 23.67], [10.444, 5.788, 11.986], [7.173, 4.459, 16.283], [2.189, 7.518, 19.556], [10.063, 2.519, 17.925], [8.993, 0.651, 23.616], [9.827, 7.683, 19.727], [4.77, 4.112, 19.999], [8.735, 5.718, 19.619], [6.551, 0.652, 23.667], [5.215, 2.216, 15.148], [3.744, 0.654, 23.615], [1.305, 4.155, 23.673], [10.371, 7.654, 22.139], [8.735, 2.379, 19.483], [0.5, 7.553, 17.908], [10.37, 4.151, 22.147], [7.107, 6.359, 18.788], [8.961, 5.904, 21.655], [8.998, 7.655, 23.608], [3.713, 5.899, 21.655], [2.455, 9.406, 23.236], [3.711, 2.406, 21.66], [5.118, 4.148, 22.146], [2.267, 4.259, 19.745], [6.235, 5.897, 21.856], [0.789, 4.099, 18.358], [4.784, 7.715, 19.965], [8.299, 4.353, 11.437], [3.163, 9.167, 15.769], [4.816, 7.947, 12.242], [9.706, 9.719, 17.776], [0.095, 3.706, 13.22], [9.063, 3.367, 14.535], [7.562, 0.714, 19.812], [2.194, 2.686, 17.835], [8.772, 9.454, 14.562], [6.154, 4.269, 18.174], [6.8, 7.677, 16.259], [2.456, 0.798, 15.997], [4.057, 2.009, 9.208], [8.81, 5.597, 15.461], [0.977, 0.726, 17.762], [4.199, 4.629, 10.624], [7.644, 4.052, 19.793], [7.043, 0.243, 16.432], [7.325, 2.416, 15.533]]}, "structure_after_r2SCAN": {"cell_angstrom": [10.5, 10.5, 29.0], "elements": "O O O O Si O Si O O O O O Si O O Si Si Si O Si Si O O O Si O Si O O Si O O O Si O O O O O Si Si O O Si O O O O O Si Si O O O O O O Si Si O Si O O O Si Si O O Si O O Si O Hf Hf O O O O O O O O O O O O Hf O O Hf Hf O O O Hf Hf O O Hf O Hf Hf O Hf Hf Hf Hf O O Hf O Hf O O O O O O O O O O Hf O O O O Hf Hf Hf Hf O O O O Hf O Hf O O Hf O O Gd O O Gd O O O O Gd O O Li Gd Gd Li O O Gd", "tags": "010011110010000101000110111100010010000011101100100010111111000110101101212112222211122112221222111211121121112222121111211121222112122222212111111111111111111111", "positions_angstrom": [[7.958, 3.794, 7.688], [6.216, 8.443, 10.01], [5.118, 6.359, 5.388], [9.864, 5.05, 6.137], [2.845, 9.783, 9.583], [0.701, 2.902, 9.752], [1.569, 5.058, 15.692], [5.937, 10.242, 11.806], [9.252, 0.925, 7.839], [0.346, 1.408, 5.706], [2.514, 3.738, 15.55], [6.62, 9.999, 7.701], [1.799, 3.466, 8.65], [5.679, 4.941, 7.476], [5.818, 0.955, 5.528], [0.496, 7.236, 11.866], [1.825, 1.175, 6.383], [6.049, 8.614, 11.621], [1.164, 7.209, 6.594], [4.845, 2.131, 6.079], [5.746, 4.946, 5.844], [6.348, 3.393, 9.722], [6.892, 2.137, 11.966], [1.703, 10.051, 6.389], [0.895, 1.474, 10.547], [3.117, 9.074, 13.664], [8.638, 5.744, 11.801], [8.177, 5.868, 13.31], [5.318, 7.782, 7.717], [0.31, 5.913, 7.168], [3.46, 8.271, 6.042], [2.122, 6.52, 15.356], [8.858, 8.914, 8.868], [5.643, 9.071, 8.65], [2.909, 9.043, 10.97], [2.117, 8.838, 8.468], [7.311, 4.863, 5.379], [4.976, 3.59, 5.327], [1.847, 2.175, 7.671], [2.095, 8.552, 6.869], [9.436, 7.494, 9.457], [10.083, 8.297, 12.724], [7.724, 0.566, 9.982], [9.296, 1.217, 6.209], [5.579, 4.531, 11.89], [3.218, 3.68, 9.345], [4.357, 10.012, 8.968], [9.771, 6.56, 8.194], [8.416, 6.701, 10.481], [6.4, 3.652, 8.16], [5.002, 7.804, 6.117], [8.697, 2.614, 5.633], [0.302, 7.708, 10.319], [8.28, 0.032, 5.66], [10.328, 0.318, 10.085], [8.511, 0.063, 12.431], [0.165, 4.64, 14.956], [9.032, 0.033, 9.166], [7.274, 0.644, 11.538], [2.048, 7.089, 12.273], [6.719, 10.214, 6.064], [3.318, 1.574, 5.806], [5.481, 2.404, 7.589], [0.764, 1.82, 12.098], [8.672, 9.054, 13.067], [8.514, 4.124, 6.191], [2.317, 0.788, 9.939], [6.064, 8.851, 5.44], [6.709, 3.635, 11.317], [7.41, 8.24, 12.407], [1.253, 4.799, 7.901], [3.226, 8.252, 12.335], [5.572, 1.779, 21.673], [8.204, 9.02, 19.461], [7.036, 1.777, 23.066], [1.255, 8.475, 17.548], [9.513, 3.471, 19.89], [0.318, 5.28, 21.676], [0.319, 8.784, 21.673], [0.321, 1.783, 21.683], [8.294, 8.793, 21.476], [3.083, 7.033, 23.432], [6.692, 1.663, 17.77], [1.187, 5.216, 17.373], [9.259, 4.969, 17.825], [5.889, 3.525, 23.495], [3.046, 8.794, 21.477], [3.015, 1.848, 15.96], [3.966, 5.413, 17.766], [3.081, 3.531, 23.443], [4.459, 7.028, 21.967], [7.041, 5.276, 23.065], [6.588, 8.493, 18.364], [0.644, 7.032, 23.485], [8.297, 1.78, 21.484], [4.453, 0.03, 21.965], [5.566, -0.012, 18.137], [9.176, 7.004, 16.285], [3.992, 8.772, 17.651], [9.703, 0.032, 21.968], [4.218, 0.018, 19.806], [5.23, 7.003, 17.825], [2.696, 8.69, 19.312], [5.894, 7.027, 23.491], [2.796, 5.311, 19.393], [7.655, 8.499, 16.26], [7.041, 8.781, 23.062], [2.836, 1.787, 19.377], [9.468, 0.078, 19.843], [1.751, -0.005, 19.318], [1.791, 5.28, 23.062], [5.568, 8.779, 21.677], [1.79, 1.781, 23.07], [8.329, 3.531, 23.439], [4.084, 1.597, 17.742], [0.637, 0.03, 23.494], [10.324, 5.724, 11.957], [6.62, 3.847, 16.136], [1.565, 6.922, 19.464], [9.436, 1.938, 17.775], [8.328, 0.029, 23.44], [9.2, 7.068, 19.6], [4.106, 3.499, 19.834], [8.124, 5.097, 19.455], [5.886, 0.03, 23.491], [4.672, 1.662, 15.068], [3.079, 0.032, 23.439], [0.64, 3.534, 23.497], [9.706, 7.032, 21.963], [8.1, 1.763, 19.316], [-0.097, 6.975, 17.82], [9.705, 3.529, 21.971], [6.523, 5.745, 18.601], [8.296, 5.282, 21.479], [8.333, 7.034, 23.432], [3.048, 5.277, 21.479], [1.79, 8.784, 23.06], [3.046, 1.784, 21.485], [4.453, 3.526, 21.97], [1.62, 3.651, 19.608], [5.57, 5.275, 21.68], [0.178, 3.495, 18.212], [4.162, 7.098, 19.797], [8.296, 4.187, 11.371], [2.675, 8.606, 15.677], [4.781, 7.756, 12.129], [9.109, 9.091, 17.671], [-0.376, 3.428, 13.092], [8.54, 2.923, 14.365], [6.935, 0.093, 19.644], [1.595, 2.108, 17.679], [8.515, 9.238, 14.64], [5.514, 3.644, 17.982], [6.256, 7.09, 16.108], [1.885, 0.201, 15.865], [4.093, 2.021, 9.238], [8.252, 5.053, 15.37], [0.366, 0.128, 17.59], [4.123, 4.599, 10.742], [7.025, 3.444, 19.601], [6.437, -0.398, 16.309], [6.829, 1.812, 15.369]]}, "run_times": ["melt and quench of 2 cells with the learned potential PET-MAD, 64 runs (162 atoms): 2,185 to 7,418 s each on 4 vCPUs (AMD EPYC, Intel Xeon).", "r²SCAN relaxation in VASP, 126 runs (162 atoms): 1,263 to 5,955 s each on 16 vCPUs (AMD EPYC, Intel Xeon).", "HSE06 single point in VASP, 4 runs (162 atoms): 1,555 to 2,656 s each on 16 vCPUs (AMD EPYC)."]}